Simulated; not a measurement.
{"formula": "ScRu2Sn", "space_group": "Fm-3m", "property": "Mössbauer parameters", "of": {"nucleus": "119Sn"}, "method": {"name": "r²SCAN", "program": "dft", "known_error": "In our tests its isomer shifts missed 27 measured ones by 0.12 mm/s on average, and its splittings were typically a quarter off, and too large for tin(II)."}, "notes": ["The parameters are for atoms at rest. Velocities are for the γ ray of 23.87 keV.", "The isomer shift is against CaSnO₃ or SnO₂, from the density at the nucleus by a straight line that is fitted to the measured shifts of 27 sites. How well it ranks similar crystals hasn't been tested.", "The values leave out spin–orbit coupling."], "values": {"sites": {"Sn": {"isomer_shift_mm_per_s": 1.27, "quadrupole_splitting_mm_per_s": 0}}}, "structure": {"cell": {"a": 6.381}, "sites": [["Sc", "4a", 0, 0, 0], ["Ru", "8c", 0.25, 0.25, 0.25], ["Sn", "4b", 0.5, 0.5, 0.5]], "relaxed_in": "r²SCAN", "starting_structure": "a calculated one from the Materials Project"}, "ground_state": {"method": "r²SCAN", "program": "dft", "energy_above_hull_meV_per_atom": 0, "magnetic_order": "none"}, "notes_on_the_results": {"notes": ["By Löwdin's projections, Sn's valence shell holds 1.26 s and 2.85 p electrons. These counts move charge from anions to cations, so they compare only between sites with like neighbours, and to about 0.03 electron. In a few test crystals an s electron was worth about +3.6 mm/s of shift, and a p electron −0.4."]}, "run_times": {"this_property": ["r²SCAN single point with electric field gradients, 2 runs (4 atoms): 10 s (18×18×18 k-mesh) and 19 s (25×25×25 k-mesh) on 4 vCPUs (AMD EPYC).", "r²SCAN single point (4 atoms, 15×15×15 k-mesh): 9 s on 4 vCPUs (AMD EPYC).", "Together these used 2.5 vCPU-minutes."]}}